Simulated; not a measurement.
{"formula": "Zr2Ta3Fe", "space_group": "R-3m", "property": "magnetic ground state among collinear orders", "method": {"name": "r²SCAN", "program": "dft", "known_error": "On metals of V to Ni other than oxides and halides in our tests, it told rightly whether a magnet has a net moment or is an antiferromagnet in 82 of 96, made strong magnets' net moments 14% too large on average, and gave moments to 13 of 22 that have no magnetic order. Its competing phases and elements may have used any of our builds. Put on one zero, their energies agreed within 0.13 meV per atom in nine of ten, but about one magnetic run in fifty ended in another state."}, "notes": ["The moments are spins alone, and a site's is that within a sphere whose radius is about 0.4 of its atom's shortest bond.", "The values with spin–orbit coupling rest on a further run, with no atom moved and the spins started along c. All the others leave it out.", "r²SCAN puts the magnetic metals Cr, Fe and Co too low in energy beside many of their compounds, so one that has been made can seem unstable, most of all where that element is among its competing phases.", "Plain r²SCAN's moments in the antiferromagnetic metals that we tested were about right where the measured ones are large, but 1 to 2 μB too high where those are about 2 μB or less. Plain r²SCAN also gives moments, small or large, to many metals that have no magnetic order."], "caution": "Some of these results are doubtful; see the notes after them.", "values": {"magnetic_order": "antiferromagnetic", "kind_of_order_is_decided_in_this_method": true, "net_moment_μB_per_formula_unit": 0.0, "site_moments_μB": {"Zr": [0.12, -0.12], "Fe": [1.58, -1.58]}, "with_spin_orbit": {"sizes_of_spin_moments_μB": {"Fe": 1.59}}, "without_it_on_the_same_k_points": {"sizes_of_spin_moments_μB": {"Fe": 1.58}}, "list_of_orders": [{"order": "the ground state's order (spins opposed in all of the Fe–Fe pairs at 5.26 Å)", "energy_meV_per_magnetic_atom": -74}, {"order": "spins opposed in 2/3 of the Fe–Fe pairs at 5.26 Å", "energy_meV_per_magnetic_atom": -27}, {"order": "parallel spins on Fe (1.1 μB on Fe)", "energy_meV_per_magnetic_atom": 0}, {"order": "spins opposed in 1/3 of the Fe–Fe pairs at 5.26 Å (1.2 μB on Fe)", "energy_meV_per_magnetic_atom": 0.6}]}, "structure": {"cell": {"a": 5.593, "c": 12.45}, "sites": [["Zr", "6c", 0, 0, 0.3754], ["Ta", "9d", 0.5, 0, 0.5], ["Fe", "3a", 0, 0, 0]], "relaxed_in": "r²SCAN", "starting_structure": "a guess, made by putting other elements into another crystal's structure, and relaxing or resizing it with learned potentials"}, "ground_state": {"method": "r²SCAN", "program": "dft", "energy_above_hull_meV_per_atom": 18}, "notes_on_the_results": {"notes": ["By their coarse meshes of k-points, the list's energies can be several meV off.", "Spins are opposed in all of the Fe–Fe pairs at 5.26 Å and in none at 5.59 Å. The spins form alternating (001) layers, 4.2 Å apart.", "This is the lowest state found from 28 collinear starts. The list's distances and energies, per Fe, are from rougher runs with fewer k-points, on one structure close to the final one. With the two compared states relaxed and with the full k-points, this state lies 67 meV per Fe below the state whose large Fe spins are parallel."]}}